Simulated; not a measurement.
{"formula": "MnSnO3", "space_group": "R3c", "property": "lattice thermal conductivity", "of": {"temperature_K": 300}, "method": {"name": "the phonons' Boltzmann equation with three-phonon, four-phonon and isotope scattering but none by spins, and wave-like tunnelling between branches, on forces from r²SCAN+U", "program": "The DFT code, phono3py 4.13 and FourPhonon 1.3, with our own scripts for the force constants", "known_error": "In our test of r²SCAN near 300 K on 44 crystals that are bonded in three dimensions, it lay typically 13% above single crystals' measured values and 50% above polycrystals', and one in ten was off by a factor of 2. None of those was a metal or a magnet, or held hydrogen."}, "notes": ["The crystal is taken as perfectly ordered, and any mixing of its elements on one kind of site, as in a solid solution, would usually lower the conductivity, and greatly if their masses differ widely.", "The conductivity is a mean over directions, for the perfect lattice as it is at 0 K, whether or not that survives to this temperature.", "The force constants were fitted to the forces in 142 randomly displaced supercells, with Born charges found by perturbation theory with PBEsol+U, on the crystal as relaxed in that, with a U of 3.9 eV on Mn.", "The forces are those of the antiferromagnetic state that was calculated, at 0 K. Heat that the spins carry is left out, and so is their scattering of phonons. That scattering would lower the lattice's part, above all where the spins are disordered. In our test at 300 K, MnF₂, MnO and MnTe, and NiO and Fe₂O₃ with a U, came out at 0.7 to 1.4 times their measured conductivities, but Cr₂O₃ at 3.4 times.", "The strongest bonds set the cubic forces' share, which says little of a loosely held atom.", "The carriers' medians are weighted by the heat that each mode carries, and that of the free path needn't be the product of the other two. These medians follow whichever modes still carry the heat, so more scattering can raise them.", "Branches are counted from the lowest at each wavevector.", "The phonons' mesh has 1,089 wavevectors, and a listed mode's share of the heat is that of all its equivalent wavevectors together. The modes nearest Γ also stand for the longer waves that the mesh misses, so their shares, and those of the lowest frequencies, depend on the mesh.", "Tunnelling between branches is in the conductivity, and is left out of the shares of the heat and of the medians.", "The grains' walls are taken to scatter every phonon.", "The heat capacity and the diffusivity too are the vibrations' alone.", "Wavevectors q are in the reciprocal axes of the conventional cell.", "The values leave out spin–orbit coupling.", "The remaining notes are on the crystal's structure and ground state.", "In our tests on oxides of divalent Mn or Ni, the gap in r²SCAN with a U was mostly too narrow, by up to 1.8 eV.", "r²SCAN+U can choose the wrong magnetic order, or give one to a crystal that really has none."], "caution": "The crystal's structure or ground state is in some doubt; see the notes after the results.", "values": {"conductivity_W_per_m_K": 11, "conductivity_by_axis_W_per_m_K": {"a": 11, "b": 11, "c": 11}, "isotopically_pure_conductivity_W_per_m_K": 11, "conductivity_in_100_nm_grains_W_per_m_K": 6.0, "frequency_below_which_heat_is_carried_in_100_nm_grains_cm-1": {"50%": 94, "90%": 232}, "percent_of_heat_by_the_lowest_three_branches_in_100_nm_grains": 67, "lattice_thermal_diffusivity_mm2_per_s": 4.0, "isochoric_heat_capacity_MJ_per_m3_K": 2.76, "heat_carriers": {"median_free_path_nm": 84, "median_speed_km_per_s": 3.4, "median_lifetime_ps": 19, "percent_of_heat_capacity_that_carries_half_the_heat": 0.49}, "frequency_below_which_heat_is_carried_cm-1": {"50%": 65, "90%": 179}, "percent_of_heat_by_frequency_cm-1": {"0 to 25": 8, "25 to 50": 34, "50 to 75": 16, "75 to 100": 15, "100 to 125": 10, "125 to 150": 4, "150 to 175": 3, "175 to 200": 4, "200 to 225": 2, "225 to 250": 1, "over 250": 5}, "percent_of_heat_by_branch": {"1": 27, "2": 23, "3": 32, "4": 3, "5": 2, "6": 2, "7 to 30": 12}, "modes_that_carry_the_most_heat": [{"branch": 3, "at": "q = (1/11, 0, 0)", "equivalent_wavevectors": 6, "frequency_cm-1": 46, "speed_km_per_s": 7.0, "lifetime_ps": 70, "percent_of_heat": 9.6}, {"branch": 3, "at": "q = (0, 0, 1/3)", "equivalent_wavevectors": 2, "frequency_cm-1": 49, "speed_km_per_s": 6.0, "lifetime_ps": 120, "percent_of_heat": 5.7}, {"branch": 1, "at": "q = (1/11, 0, 0)", "equivalent_wavevectors": 6, "frequency_cm-1": 24, "speed_km_per_s": 3.6, "lifetime_ps": 140, "percent_of_heat": 5.2}, {"branch": 1, "at": "q = (1/11, 0, 1/3)", "equivalent_wavevectors": 6, "frequency_cm-1": 36, "speed_km_per_s": 3.4, "lifetime_ps": 110, "percent_of_heat": 3.9}, {"branch": 1, "at": "q = (0, 1/11, 1/3)", "equivalent_wavevectors": 6, "frequency_cm-1": 36, "speed_km_per_s": 3.3, "lifetime_ps": 98, "percent_of_heat": 3.2}, {"branch": 2, "at": "q = (1/11, 0, 0)", "equivalent_wavevectors": 6, "frequency_cm-1": 24, "speed_km_per_s": 3.6, "lifetime_ps": 84, "percent_of_heat": 3.0}, {"branch": 3, "at": "q = (1/11, 1/11, 0)", "equivalent_wavevectors": 6, "frequency_cm-1": 78, "speed_km_per_s": 6.8, "lifetime_ps": 22, "percent_of_heat": 2.3}, {"branch": 3, "at": "q = (1/11, 0, 1/3)", "equivalent_wavevectors": 6, "frequency_cm-1": 67, "speed_km_per_s": 6.3, "lifetime_ps": 19, "percent_of_heat": 2.2}], "heat_capacity_weighted_anharmonic_linewidth_percent_of_frequency": 1.9, "cubic_forces_at_classical_thermal_displacements_percent_of_harmonic": 15, "four_phonon_percent_of_heat_carrying_phonons_scattering": 6, "tunnelling_percent_of_conductivity": 3}, "structure": {"cell": {"a": 5.393, "c": 14.071}, "sites": [["Mn", "6a", 0, 0, 0], ["Sn", "6a", 0, 0, 0.2186], ["O", "18b", 0.0497, 0.3544, 0.2885]], "relaxed_in": "r²SCAN+U (U = 1.7 eV on Mn)", "starting_structure": "a calculated one from the Materials Cloud three-dimensional crystals database, as copied in the data set Massive Atomic Diversity"}, "ground_state": {"method": "r²SCAN+U", "program": "dft", "energy_above_hull_meV_per_atom": 14, "magnetic_order": "antiferromagnetic"}, "notes_on_the_results": {"notes": ["The conductivity would be 7% higher without four-phonon scattering, and unchanged in the relaxation-time approximation.", "Our own correction for the longest sound waves, which phono3py's mesh samples poorly, gives 16% of the conductivity.", "Tunnelling isn't calculated again for the mean values without four-phonon scattering, with one isotope of each element and in grains, but is held at 0.34 W/(m K).", "By the fitted force constants, the lowest optical mode at Γ is 142 cm⁻¹, moving the atoms mostly along c, with 76% of its kinetic energy on Mn and 23% on Sn; and the lowest mode of the waves that double the cell, at q = (0, 1/2, 1), is 97 cm⁻¹, with 52% of its kinetic energy on Sn, 32% on Mn and 16% on O.", "A separate calculation of its harmonic spectrum, by frozen waves, found no imaginary mode at its own wavevectors.", "The remaining notes are on the crystal's structure and ground state.", "Another structure of this formula, a measured one (COD 1004021) in space group R-3, lies 12 meV per atom below the crystal."]}, "run_times": {"this_property": ["Drawing of randomly displaced supercells: 2 s on 4 vCPUs (AMD EPYC).", "r²SCAN+U single point, 146 runs (spin-polarised): from 11 s (30 atoms, 18 k-points) to 45 s (50 atoms, 12 k-points) on 16 vCPUs, summing to 44 min.", "PBEsol+U single point, 3 runs (10 atoms, spin-polarised): from 12 s (108 k-points) to 27 s (400 k-points) on 4 vCPUs (AMD EPYC), summing to 61 s.", "PBEsol+U relaxation (10 atoms, 162 k-points, spin-polarised, 5 steps): 15 s on 16 vCPUs (AMD EPYC).", "PBEsol+U single point with band energies (10 atoms, 7×7×7 k-mesh, bands at 175 k-points, spin-polarised): 15 s on 16 vCPUs (AMD EPYC).", "PBEsol+U single point with band energies, 2 runs (10 atoms, 7×7×7 k-mesh, spin-polarised): 21 s (bands at 10 k-points) and 22 s (bands at 7 k-points) on 4 vCPUs (AMD EPYC).", "PBEsol+U DFPT permittivity and Born charges with their ground state (10 atoms, 6×6×6 k-mesh, 6×6×6 k-mesh for the field's response in a reduced basis, 800-point k-mesh for the sum of the electric susceptibility, spin-polarised): 2.8 min on 16 vCPUs (AMD EPYC).", "phono3py and FourPhonon, phonon Boltzmann transport with three-phonon scattering and randomly sampled four-phonon processes, after a fit of force constants to given forces (10 atoms, 1,089 three-phonon q-points): 4.7 min on 16 vCPUs (AMD EPYC).", "Together these used 14 vCPU-hours."]}}